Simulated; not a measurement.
{"material": "amorphous SiO₂/largely crystalline HfO₂ with an oxide layer of 50% Pb and 50% Sr", "family": "dipole layers between amorphous silica and largely crystalline hafnia", "design": {"dopant": "Sr", "codopant": "Pb", "share": 50}, "added_cations_1e14_per_cm2": {"Pb": 3.63, "Sr": 3.63}, "method": "Learned potentials made this structure. NEP89 quenched the two films, and PET-MAD relaxed them, and then, with every mass set to 25 u, melted the middle of the stack at 5000 K, held it at 3200 K for 4.5 ps, cooled it to 1400 K in 9 ps and then to 100 K, and relaxed it. r²SCAN at 500 eV (PAW, Γ point, dipole correction) then relaxed it for up to 12 steps, towards 0.12 eV/Å. Atoms tagged 0 stayed where the potentials put them, and those tagged 2 moved as one body. The undoped stacks' and crystalline oxides' values were calculated beforehand in the DFT code, with the same PAW files. A threshold shift is the vacuum step of a blank, which is the same stack with a layer of HfO₂, less this stack's.", "check_against_measurements": "This method missed its check: for six elements, differences between mean shifts were 0.32 V off, where 0.25 was allowed and predicting no change gives 0.44. That supports a large change's direction, and not its size. The other quantities are unchecked. No measured shift was compared for Pb. Measured with Sr alone, in other stacks: the most negative of five caps of unknown dose (Kirsch et al., Applied Physics Letters, 2008), whose shifts were 0.25 to 0.6 V in size (Sivasubramani et al., VLSI Symposium 2007).", "limits": "There is no silicon channel, gate metal or fixed charge, and the layer was put at the interface by hand. The potentials have no explicit long-range electrostatics. PET-MAD's energies favour large dipoles more than r²SCAN's do, so it probably exaggerates differences between layers. The slab's free faces can set its gap. The melt's height is fixed by an assumed volume for each oxide, which the added thickness mostly repeats.", "note": "This is one small glass. Its step scatters from glass to glass by 0.6 to 1.2 V, depending on the layer, so only the mean of many is a prediction. A state's shares are as the DFT code divides it among the atoms, and another division would give other shares.", "zero_of_the_shifts": "The blank only adds HfO₂ to HfO₂, which should shift nothing, yet its vacuum step lies 0.26 ± 0.05 V from that of the stack with no layer, for an unknown cause. So the zero of these shifts is unsure by about that much, and those from the blank were mostly more negative than the measured ones.", "threshold_shift_of_all_cells_V": {"mean": -1.064, "standard_error": 0.081, "cells": 126, "mean_from_the_stack_with_no_layer": -0.791}, "r2SCAN": {"vacuum_step_hafnia_less_silica_eV": -1.209, "slab_gap_eV": 3.666, "highest_filled_state_shares": {"O": 0.92, "Si": 0.02, "Hf": 0.0, "Pb": 0.04, "Sr": 0.02}, "lowest_empty_state_shares": {"O": 0.4, "Si": 0.01, "Hf": 0.05, "Pb": 0.49, "Sr": 0.05}, "threshold_shift_V": -0.613, "largest_force_left_eV_per_angstrom": 0.33, "dopants": {"Pb": {"effective_coordination_number": 3.21, "oxygen_bond_angstrom": 2.294, "share_of_its_oxygens_on_Si": 0.42, "share_of_its_oxygens_on_Hf": 0.67}, "Sr": {"effective_coordination_number": 5.19, "oxygen_bond_angstrom": 2.552, "share_of_its_oxygens_on_Si": 0.53, "share_of_its_oxygens_on_Hf": 0.53}}, "Si_O_Si_bridges": 43, "oxygens_on_one_Si": 10, "O_O_bonds": 0}, "structure_from_the_learned_potentials": {"cell_angstrom": [10.5, 10.5, 29.0], "elements": "O O Si O O O O O O Si Si Si Si O O Si O Si O O O Si Si O O Si O O Si O O O O Si O Si Si O O Si O O O O O O O O Si O O O Si O O O O Si Si Si Si O Si Si O O O O O Si O O Hf O O Hf O Hf Hf O O O Hf Hf O O Hf O Hf O Hf O O O Hf O Hf O O O O O Hf O O O O O O O O O O O O O O O O Hf O O Hf Hf O O O Hf O O Hf Hf O O O Hf O O Hf Hf O Hf Hf Hf O O Pb O Pb Pb O Sr Sr Sr O Pb O O O Sr", "tags": "1100100101001000111011101110101010011110011010010110010101100001001110102121212121212111222222121111122122221112111121111112112222112222122121221111111111111111", "positions_angstrom": [[10.059, 2.267, 12.495], [4.405, 8.492, 9.723], [0.344, 5.976, 6.023], [9.718, 9.804, 5.212], [3.996, 3.013, 10.387], [4.152, 6.838, 7.71], [7.251, 0.693, 5.096], [9.519, 4.449, 11.034], [0.529, 8.757, 7.33], [6.951, 10.123, 11.124], [0.458, 9.596, 8.702], [3.5, 6.407, 6.283], [5.55, 5.677, 11.442], [6.832, 5.11, 6.573], [0.654, 3.058, 7.755], [5.507, 4.121, 6.441], [6.858, 10.393, 9.552], [9.407, 8.57, 10.944], [7.99, 5.496, 9.018], [6.113, 8.684, 7.716], [9.336, 2.165, 9.742], [5.246, 3.686, 9.574], [8.478, 5.623, 10.566], [4.323, 5.068, 5.826], [7.93, 8.918, 11.523], [0.924, 8.266, 15.423], [4.696, 4.633, 12.383], [5.189, 3.599, 7.949], [0.293, 2.066, 8.959], [5.562, 2.706, 5.569], [7.184, 5.667, 11.56], [8.28, 10.356, 7.299], [7.494, 0.966, 11.816], [6.818, 10.139, 7.982], [4.544, 0.043, 5.18], [10.049, 2.935, 11.025], [4.014, 3.106, 12.072], [5.502, 9.762, 11.718], [9.534, 9.268, 9.483], [5.759, 1.071, 5.733], [3.595, 9.379, 7.33], [5.051, 7.144, 11.854], [6.561, 3.091, 10.441], [9.48, 6.137, 6.953], [9.646, 3.992, 14.589], [8.721, 3.647, 7.303], [3.735, 7.748, 5.321], [1.607, 9.309, 9.758], [0.486, 8.895, 5.696], [1.053, 2.57, 10.351], [9.388, 6.942, 10.749], [1.92, 6.02, 6.501], [4.563, 8.34, 8.134], [7.663, 3.151, 13.058], [1.916, 9.595, 5.251], [5.212, 5.285, 9.91], [0.292, 7.362, 5.127], [4.473, 8.578, 11.334], [6.742, 2.388, 11.944], [8.717, 0.44, 5.828], [3.476, 9.358, 5.702], [0.119, 4.393, 5.544], [10.071, 3.192, 6.538], [9.094, 2.694, 13.811], [9.642, 1.796, 5.826], [0.574, 0.648, 8.326], [1.3, 7.228, 14.201], [3.124, 8.89, 12.126], [5.265, 2.142, 12.53], [8.234, 5.179, 7.44], [0.292, 7.188, 16.529], [5.866, 0.78, 7.329], [6.654, 5.9, 22.378], [3.444, 3.313, 19.194], [4.905, 7.014, 22.086], [4.941, 4.462, 19.842], [6.652, 4.528, 23.85], [10.092, 1.733, 18.644], [1.406, 3.237, 23.478], [8.518, 8.178, 18.06], [3.155, 4.528, 23.848], [6.671, 0.449, 20.233], [8.405, 8.487, 23.473], [4.015, 9.873, 16.617], [1.407, 9.742, 21.891], [5.035, 5.824, 18.394], [8.494, 4.317, 19.8], [10.21, 3.133, 20.12], [3.153, 5.9, 22.375], [3.154, 9.778, 23.85], [10.155, 0.654, 22.374], [10.154, 4.53, 23.85], [3.155, 2.087, 23.904], [6.655, 7.337, 23.902], [3.147, 6.716, 18.258], [1.406, 4.492, 21.894], [6.909, 6.841, 18.332], [10.148, 5.677, 20.206], [4.135, 8.553, 18.303], [6.702, 6.555, 16.378], [8.33, 0.412, 18.128], [8.403, 4.492, 21.895], [8.405, 3.236, 23.477], [10.044, 8.456, 20.016], [10.155, 2.089, 23.902], [3.154, 7.336, 23.9], [4.905, 1.765, 22.087], [10.155, 7.34, 23.901], [5.213, 0.402, 18.084], [1.644, 7.974, 18.859], [5.986, 2.862, 16.997], [8.403, 9.742, 21.89], [2.288, 9.066, 15.918], [10.062, 0.461, 20.27], [0.8, 0.171, 18.041], [3.109, 0.053, 20.198], [8.404, 7.016, 22.086], [1.056, 2.87, 17.956], [3.15, 5.67, 20.223], [6.75, 1.762, 18.449], [5.486, 9.185, 15.578], [6.565, 3.186, 19.852], [8.342, 9.518, 19.682], [6.654, 0.651, 22.377], [8.56, 5.605, 18.198], [1.386, 5.515, 18.208], [10.154, 9.78, 23.843], [1.406, 8.487, 23.474], [4.904, 9.738, 21.892], [1.406, 1.768, 22.087], [1.254, 9.716, 19.726], [1.513, 4.11, 19.6], [4.906, 4.49, 21.892], [6.655, 2.087, 23.903], [6.655, 9.778, 23.848], [4.905, 8.484, 23.476], [6.547, 8.432, 19.648], [8.404, 1.768, 22.086], [3.154, 0.651, 22.378], [10.27, 7.002, 18.578], [1.404, 7.017, 22.085], [4.964, 9.771, 19.744], [10.154, 5.902, 22.378], [4.906, 3.236, 23.476], [10.341, 9.403, 15.128], [3.303, 6.39, 16.342], [1.253, 5.293, 15.454], [0.055, 8.95, 11.998], [3.804, 3.153, 16.691], [1.544, 7.292, 11.888], [6.832, 5.696, 20.211], [8.092, 9.773, 15.736], [1.817, 0.382, 11.618], [0.994, 0.944, 15.643], [3.37, 1.137, 16.059], [5.035, 7.014, 14.957], [8.967, 1.479, 14.859], [2.691, 2.62, 12.754], [8.497, 2.954, 18.164], [7.8, 4.323, 16.124]]}, "structure_after_r2SCAN": {"cell_angstrom": [10.5, 10.5, 29.0], "elements": "O O Si O O O O O O Si Si Si Si O O Si O Si O O O Si Si O O Si O O Si O O O O Si O Si Si O O Si O O O O O O O O Si O O O Si O O O O Si Si Si Si O Si Si O O O O O Si O O Hf O O Hf O Hf Hf O O O Hf Hf O O Hf O Hf O Hf O O O Hf O Hf O O O O O Hf O O O O O O O O O O O O O O O O Hf O O Hf Hf O O O Hf O O Hf Hf O O O Hf O O Hf Hf O Hf Hf Hf O O Pb O Pb Pb O Sr Sr Sr O Pb O O O Sr", "tags": "1100100101001000111011101110101010011110011010010110010101100001001110102121212121212111222222121111122122221112111121111112112222112222122121221111111111111111", "positions_angstrom": [[10.083, 2.44, 12.428], [4.437, 8.583, 9.695], [0.344, 5.976, 6.023], [9.718, 9.804, 5.212], [3.991, 3.119, 10.402], [4.152, 6.838, 7.71], [7.251, 0.693, 5.096], [9.452, 4.521, 10.914], [0.529, 8.757, 7.33], [6.976, 10.26, 11.116], [0.458, 9.596, 8.702], [3.5, 6.407, 6.283], [5.473, 5.821, 11.407], [6.832, 5.11, 6.573], [0.654, 3.058, 7.755], [5.507, 4.121, 6.441], [6.858, 10.458, 9.541], [9.35, 8.612, 10.91], [7.915, 5.547, 8.982], [6.113, 8.684, 7.716], [9.351, 2.18, 9.706], [5.239, 3.771, 9.568], [8.402, 5.7, 10.521], [4.323, 5.068, 5.826], [7.906, 9.016, 11.512], [1.811, 9.354, 14.987], [4.647, 4.777, 12.368], [5.189, 3.599, 7.949], [0.32, 2.07, 8.958], [5.562, 2.706, 5.569], [7.115, 5.821, 11.526], [8.28, 10.356, 7.299], [7.528, 1.106, 11.786], [6.818, 10.139, 7.982], [4.544, 0.043, 5.18], [10.043, 3.038, 10.94], [4.032, 3.231, 12.07], [5.55, 9.89, 11.744], [9.518, 9.329, 9.464], [5.759, 1.071, 5.733], [3.595, 9.379, 7.33], [4.94, 7.286, 11.817], [6.562, 3.209, 10.426], [9.48, 6.137, 6.953], [9.817, 4.562, 14.099], [8.721, 3.647, 7.303], [3.735, 7.748, 5.321], [1.568, 9.21, 9.773], [0.486, 8.895, 5.696], [1.062, 2.656, 10.319], [9.324, 7.006, 10.677], [1.92, 6.02, 6.501], [4.563, 8.34, 8.134], [7.707, 3.346, 12.97], [1.916, 9.595, 5.251], [5.163, 5.379, 9.88], [0.292, 7.362, 5.127], [4.485, 8.774, 11.284], [6.769, 2.529, 11.933], [8.717, 0.44, 5.828], [3.476, 9.358, 5.702], [0.119, 4.393, 5.544], [10.071, 3.192, 6.538], [9.203, 3.138, 13.699], [9.642, 1.796, 5.826], [0.574, 0.648, 8.326], [2.0, 8.101, 13.96], [3.127, 9.239, 11.933], [5.296, 2.299, 12.54], [8.234, 5.179, 7.44], [0.924, 8.579, 16.176], [5.866, 0.78, 7.329], [7.414, 7.073, 21.964], [4.16, 4.487, 18.837], [5.665, 8.187, 21.673], [5.709, 5.597, 19.423], [7.413, 5.7, 23.436], [10.844, 2.888, 18.211], [2.167, 4.409, 23.064], [9.259, 9.348, 17.738], [3.916, 5.7, 23.435], [7.413, 1.641, 19.824], [9.166, 9.66, 23.06], [4.826, 11.019, 16.191], [2.168, 10.915, 21.478], [5.809, 6.983, 17.984], [9.247, 5.471, 19.388], [10.948, 4.29, 19.711], [3.914, 7.073, 21.962], [3.915, 10.95, 23.436], [10.915, 1.826, 21.96], [10.915, 5.703, 23.437], [3.915, 3.259, 23.491], [7.415, 8.509, 23.489], [3.916, 7.888, 17.894], [2.167, 5.664, 21.481], [7.644, 8.025, 18.0], [10.915, 6.836, 19.805], [4.951, 9.684, 17.896], [7.523, 7.875, 16.001], [9.114, 1.567, 17.807], [9.163, 5.664, 21.482], [9.166, 4.409, 23.064], [10.826, 9.655, 19.636], [10.915, 3.261, 23.488], [3.914, 8.509, 23.487], [5.665, 2.938, 21.674], [10.915, 8.512, 23.488], [5.987, 1.56, 17.662], [2.431, 9.156, 18.487], [6.677, 4.106, 16.678], [9.164, 10.914, 21.476], [3.23, 9.972, 15.546], [10.854, 1.649, 19.863], [1.564, 1.345, 17.609], [3.878, 1.231, 19.782], [9.165, 8.189, 21.673], [1.8, 4.087, 17.561], [3.915, 6.868, 19.79], [7.528, 2.912, 18.011], [6.273, 10.309, 15.148], [7.333, 4.342, 19.433], [9.102, 10.709, 19.321], [7.415, 1.824, 21.964], [9.298, 6.792, 17.82], [2.089, 6.731, 17.807], [10.914, 10.952, 23.43], [2.166, 9.66, 23.06], [5.665, 10.911, 21.479], [2.167, 2.941, 21.674], [2.029, 10.917, 19.303], [2.219, 5.299, 19.201], [5.666, 5.662, 21.479], [7.416, 3.259, 23.49], [7.416, 10.95, 23.435], [5.666, 9.657, 23.063], [7.304, 9.61, 19.297], [9.165, 2.94, 21.673], [3.915, 1.824, 21.965], [11.025, 8.224, 18.22], [2.165, 8.189, 21.672], [5.73, 10.954, 19.326], [10.914, 7.075, 21.965], [5.666, 4.408, 23.062], [11.481, 10.598, 14.354], [3.985, 7.319, 16.005], [2.0, 6.403, 15.35], [-0.033, 8.976, 11.992], [4.494, 4.274, 16.351], [1.67, 7.582, 11.533], [7.573, 6.854, 19.818], [9.048, 10.309, 15.418], [1.51, 0.507, 11.924], [1.747, 2.303, 15.06], [4.076, 2.248, 15.69], [5.77, 8.184, 14.613], [9.277, 2.11, 14.918], [2.704, 2.777, 12.791], [9.253, 4.13, 17.731], [8.47, 5.528, 15.757]]}, "run_times": ["melt and quench of 2 cells with the learned potential PET-MAD, 64 runs (160 atoms): 3,573 to 6,079 s each on 4 vCPUs (AMD EPYC, Intel Xeon).", "r²SCAN relaxation, 128 runs (160 atoms): 104 to 586 s each on 16 vCPUs (AMD EPYC, Intel Xeon).", "HSE06 single point, 4 runs (160 atoms): 405 to 635 s each on 16 vCPUs (AMD EPYC)."]}